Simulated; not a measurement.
{"formula": "CaCuO2", "space_group": "P4/mmm", "property": "vacancy", "of": {"defect": "Cu vacancy", "charge": 0}, "method": {"name": "r²SCAN supercell, relaxed in a fixed cell", "program": "dft", "known_error": "In 25 pure metals the vacancy's energy was 0.3 eV from the measured one on average and up to 1.1 eV off, and five vacancies other than O's in compounds with a gap were 0.2 to 1.1 eV too low; no alloy or metallic compound was checked, and of magnetic compounds only two oxides, whose O vacancies were 0.3 and 0.9 eV too high."}, "notes": ["It is in an antiferromagnetic supercell of 96 atoms that repeats every 10.2 Å.", "In the compound the chemical potential of Cu is at most its element's, and wherever it is lower, the vacancy costs less by as much.", "Only the neutral defect was calculated, though in a crystal with a gap a charged one may cost less.", "The remaining notes are on the crystal's structure and ground state.", "A non-collinear magnetic order, of which none was calculated, may be lower.", "r²SCAN can choose the wrong magnetic order, or give one to a crystal that really has none."], "caution": "The crystal's structure or ground state is in some doubt; see the notes after the results.", "structure": {"cell": {"a": 3.837, "c": 3.162}, "sites": [["Ca", "1a", 0, 0, 0], ["Cu", "1d", 0.5, 0.5, 0.5], ["O", "2e", 0, 0.5, 0.5]], "relaxed_in": "r²SCAN", "starting_structure": "a calculated one from the Materials Project"}, "values": {"formation_energy_with_its_atom_put_in_its_element_eV": 1.71, "the_same_with_no_atom_moved_eV": 2.67, "element_as": "fcc Cu (space group Fm-3m)", "change_of_net_moment_muB": null}, "ground_state": {"method": "r²SCAN", "program": "dft", "energy_above_hull_meV_per_atom": 8, "magnetic_order": "antiferromagnetic"}, "notes_on_the_results": {"notes": ["Relaxing moves the nearest atoms: 4 O by 0.14 Å outwards.", "It has no net moment in this cell, where both spins share an odd number of electrons equally, though a lone vacancy would have at least one unpaired. The crystal's gap in r²SCAN is 0.20 eV, and the vacancy leaves 1.0 empty states in it, about 0.1 eV above the valence band (from −0.8 to 0.2 eV in this cell).", "A learned potential (PET-OMat) gave DFT its first guess, and found no other low minimum by pushing the atoms around this vacancy. Two further starting structures for DFT had a new bond between two of the vacancy's anions. Those gave no clearly lower form. Also relaxed: the same site from a starting structure with bonded anions, 3.99 eV higher (its largest move is O's 1.24 Å, its shortest new contact is O–O at 1.37 Å and its highest filled level lies about 0.1 eV above the valence band).", "The remaining notes are on the crystal's structure and ground state.", "Learned potentials relaxed some other structures of this formula and put them higher, and DFT didn't calculate them, so one may still be lower.", "Without a U, the gap in r²SCAN of a compound with moments on an open d shell can be several times too narrow."]}, "run_times": {"this_property": ["The learned potential PET-OMat, relaxations of a supercell with a vacancy (95 atoms, 1 defect position): 59 s on 16 vCPUs (AMD EPYC).", "r²SCAN relaxation in a fixed cell, 4 runs (12 k-points, spin-polarised): from 70 s (95 atoms, 5 steps) to 5.0 min (95 atoms, 8 steps) on 16 vCPUs (AMD EPYC), summing to 12 min.", "r²SCAN single point, 8 runs (spin-polarised): from 13 s (8 atoms, 432 k-points) to 3.8 min (95 atoms, 12 k-points) on 16 vCPUs (AMD EPYC), summing to 15 min.", "r²SCAN single point (8 atoms, 144 k-points, spin-polarised): 22 s on 4 vCPUs (AMD EPYC).", "Together these used 7.4 vCPU-hours.", "Its runs, timed or not, include those on the perfect crystal, but not any shared ones behind its element's energy."]}}